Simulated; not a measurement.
{"formula": "La12Ni6Si", "space_group": "Im-3", "property": "optical response and colour of a metal", "method": {"name": "r²SCAN", "program": "dft", "known_error": "In our tests on 21 metals, its reflectance near 633 nm missed the measured one by 4 percentage points in the median, but by 19 to 28 in copper, TiN and AuAl₂, and in an earlier test by 38 in VN."}, "notes": ["The spectrum is that of independent particles, without local fields or spin–orbit coupling. The free electrons' damping isn't calculated, but taken as 0.1 eV. The transitions between bands are smeared by 0.1 eV, and their lifetimes, which would smooth peaks and dips, are left out.", "A reflectance is a flat surface's at normal incidence, and the colour is that of its mirror reflection in daylight. They and ε are means over polarisations. The film is free-standing and has that mean ε, and the sunlight is AM1.5G. The sphere is far smaller than the wavelength, and a value for a range is a mean over photon energy.", "r²SCAN misplaces the f levels of La, so the transitions from or to them are unreliable.", "The lowest plasmon is taken as the first energy at which ε₁ rises through zero with an ε₂ under 2, or under 5 if that zero is sharp. The strongest peak of energy loss can lie far higher. Over 8 eV ε₁ often grazes zero, so the plasmon can be many eV wide, and another zero could have counted. Its energy hasn't been tested against measurement."], "values": {"unscreened_plasma_energy_of_free_electrons_eV": 2.04, "lowest_plasmon_eV": 11.0, "interband_onset_eV": null, "reflectance_percent": {"450 nm": 52, "550 nm": 55, "633 nm": 57, "650 nm": 58}, "permittivity_at_633_nm": {"ε1": -4.5, "ε2": 17}, "interband_ε2": {"0.5 eV": 83, "0.75 eV": 58, "1 eV": 47, "1.25 eV": 36, "1.5 eV": 26, "2 eV": 17, "3 eV": 13, "5 eV": 5.8}, "plasmonic_quality_−ε1/ε2_at_633_nm": 0.26, "colour_CIELAB": {"L*": 79, "a*": 0, "b*": 2, "C*": 3}, "sunlight_absorbed_by_an_opaque_piece_percent": 38, "daylight_through_a_10_nm_film_percent": 26, "absorption_of_a_small_sphere_in_water_um2_per_um3": {"400 to 700 nm": 18, "700 to 1350 nm": 4.8}, "mean_interband_ε2_from_800_to_2500_nm": 47}, "structure": {"cell": {"a": 10.133}, "sites": [["La", "24g", 0, 0.1785, 0.3086], ["Ni", "12e", 0.1271, 0, 0.5], ["Si", "2a", 0, 0, 0]], "relaxed_in": "r²SCAN", "starting_structure": "a calculated one from the Alexandria database"}, "ground_state": {"method": "r²SCAN", "program": "dft", "energy_above_hull_meV_per_atom": 36, "magnetic_order": "none"}, "notes_on_the_results": {"notes": ["With the transitions between bands, the lowest plasmon lies at 11.00 eV, where the mean ε₁ rises through zero and ε₂, with the free electrons' part, is 0.72.", "The mean ε₂ of the transitions between bands is already over 1 at 0.3 eV, the lowest energy that is looked at, so no onset is given. A clear window, in which it stays under 1 just above the plasmon, is looked for only where the plasmon lies under 5 eV.", "The absorption of a small sphere of it in water has no strong, clear peak between 0.5 and 5 eV, but rises to 89 μm² per μm³ by 5 eV. The sphere's plasmon needs ε₁ near −3.5 and a small ε₂."]}, "run_times": {"this_property": ["r²SCAN single point with independent-particle optics (19 atoms, 5×5×5 k-mesh, 440 bands, k·p interpolation between the k-points): 3.8 min on 4 vCPUs (Intel Xeon)."]}}